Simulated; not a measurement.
{"formula": "Zr5Rh4Cu", "space_group": "P4/mmm", "property": "Bader charges", "method": {"name": "r²SCAN, with Bader's analysis of the density", "program": "our DFT code", "known_error": "In our tests on over 100 crystals, our DFT code's and VASP's mean charges of an element differed by 0.01 e in the median, and by about 0.3 e at most, in perchlorates, where our DFT code's match a calculation with all the electrons."}, "notes": ["Sites are numbered by element in the order of the structure's list, and are given only where an element's atoms differ by 0.05 e or more.", "A Bader charge is not an oxidation state: in a salt it's usually smaller, and in an alloy it also counts how the atoms share the space.", "Our own script averages the atoms' charges, and gives any maximum of the density on a bond between two like atoms of a non-metal or metalloid to those atoms.", "Electrons between the atoms, as in an electride, count as an atom's unless the density has a maximum there."], "values": {"mean_charges_e": {"Zr": 1.52, "Rh": -1.6, "Cu": -1.22}, "charges_of_unlike_sites_e": {"Zr1": 1.59, "Zr2": 1.57, "Zr3": 1.44}, "mean_basin_volumes_Å3": {"Zr": 13.9, "Rh": 21.9, "Cu": 18.6}}, "structure": {"cell": {"a": 3.307, "c": 16.072}, "sites": [["Zr", "1a", 0, 0, 0], ["Zr", "2g", 0, 0, 0.2009], ["Zr", "2g", 0, 0, 0.4008], ["Rh", "2h", 0.5, 0.5, 0.0993], ["Rh", "2h", 0.5, 0.5, 0.2992], ["Cu", "1d", 0.5, 0.5, 0.5]], "relaxed_in": "r²SCAN", "starting_structure": "a calculated one from the Alexandria database"}, "ground_state": {"method": "r²SCAN", "program": "our DFT code", "energy_above_hull_meV_per_atom": 67, "magnetic_order": "none"}, "run_times": {"this_property": ["Our DFT code, r²SCAN single point with Bader charges (10 atoms, 484 k-points): 33 s on 4 vCPUs (Intel Xeon)."]}}